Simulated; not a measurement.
{"formula": "Nb6Co7", "space_group": "R-3m", "property": "altermagnetism and spin splitting", "method": {"name": "r²SCAN", "program": "dft", "known_error": "Its classing of a given order agreed with a second analysis for all 137 antiferromagnets in our tests, so it is as sure as the calculated order and structure."}, "notes": ["The remaining notes are on the crystal's structure and ground state.", "r²SCAN puts the magnetic metals Cr, Fe and Co too low in energy beside many of their compounds, so one that has been made can seem unstable, most of all where that element is among its competing phases.", "r²SCAN can give a metal moments that are too large, or that the real one lacks, and can choose the wrong order."], "caution": "The crystal's structure or ground state is in some doubt; see the notes after the results.", "structure": {"cell": {"a": 4.857, "c": 26.46}, "sites": [["Nb", "6c", 0, 0, 0.1685], ["Nb", "6c", 0, 0, 0.3478], ["Nb", "6c", 0, 0, 0.451], ["Co", "3a", 0, 0, 0], ["Co", "18h", 0.1681, 0.8319, 0.925]], "relaxed_in": "r²SCAN", "starting_structure": "a calculated one from the Materials Project"}, "values": {"is_altermagnet": false, "largest_spin_moment_within_a_sphere_μB": 1.9}, "ground_state": {"method": "r²SCAN", "program": "dft", "energy_above_hull_meV_per_atom": 37, "magnetic_order": "antiferromagnetic", "kind_of_order_is_decided_in_this_method": false}, "notes_on_the_results": {"notes": ["In the calculated order, spins are parallel out to 4.21 Å, and opposed in 1/9 of the Co2–Co2 pairs at 4.86 Å and in none of the Co1–Co1 pairs at 4.86 Å. An element's sites are numbered as they come in the structure. The real crystal's pattern can be another.", "It isn't an altermagnet, since a translation takes one spin's atoms to the other's, which makes the two spins' bands the same at every k-point. None of the orders that were searched is one.", "The remaining notes are on the crystal's structure and ground state.", "The magnetic order is undecided, since the lowest states are too close to rank with confidence."]}}